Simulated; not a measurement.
{"formula": "ScCo2B2C", "space_group": "I4/mmm", "property": "magnetocrystalline anisotropy and orbital moments", "method": {"name": "r²SCAN with spin–orbit coupling, in the projected form, by second variation, summed by tetrahedra", "program": "dft", "known_error": "On 20 ferromagnetic metals in our tests, given their measured structures and orders, it had the measured easy direction for 16 and the anisotropy constant within a factor of two for 10, but another order can reverse its sign. r²SCAN has no unique form for spins that can tilt. On 60 random magnets with small cells, in the DFT code but with smearing, older PAW data and coarser k-meshes, the spin–orbit part in its multicollinear form, which we trust less, differed from the projected form's by a median of 21%, and had the other sign for 6. In the projected form, second variation came within 10% of self-consistent runs for 56 of the 58 of those that had both."}, "notes": ["The anisotropy is for 0 K, and includes the dipolar energy. We haven't tested the orbital moments against measurements.", "The remaining notes are on the crystal's structure and ground state.", "r²SCAN puts the magnetic metals Cr, Fe and Co too low in energy beside many of their compounds, so one that has been made can seem unstable, most of all where that element is among its competing phases.", "r²SCAN can give a metal moments that are too large, or that the real one lacks, and can choose the wrong order."], "structure": {"cell": {"a": 3.335, "c": 10.738}, "sites": [["Sc", "2a", 0, 0, 0], ["Co", "4d", 0, 0.5, 0.25], ["B", "4e", 0, 0, 0.3612], ["C", "2b", 0, 0, 0.5]], "relaxed_in": "r²SCAN", "starting_structure": "a calculated one from the Alexandria database"}, "values": {"anisotropy_constant_MJ_per_m3": 0.23, "anisotropy_energy_meV_per_magnetic_atom": 0.043, "easy_axis": "c", "direction_is_clear_of_the_k_point_error": true, "orbital_moments_μB": {"spins along c": {"Co": 0.036}, "spins along a": {"Co": 0.05}}}, "ground_state": {"method": "r²SCAN", "program": "dft", "energy_above_hull_meV_per_atom": 52, "magnetic_order": "antiferromagnetic"}, "notes_on_the_results": {"notes": ["In the calculated order, spins are parallel out to 5.27 Å, and opposed in all of the Co–Co pairs at 5.37 Å and in all at 5.86 Å. The real crystal's pattern can be another.", "Spin–orbit coupling is added to the collinear state by second variation. In r²SCAN the spin moments within atomic spheres are Co ±0.91, B ±0.04 μB.", "The easy axis is c. Spins at right angles to it, along a, cost 0.043 meV per magnetic atom more, so K = 0.233 MJ/m³, to within about 0.059 from the k-points and how they are summed.", "In meV per magnetic atom, the energy along a less that along c is made of +0.059 from spin–orbit coupling in second variation with smearing, +0.004 from removing the smearing and −0.020 from the dipolar fields between the atoms (without a sample's shape). Half the change in each element's spin–orbit energy is Sc −0.001, Co +0.064, B +0.000, C +0.000. That splits what two elements cause together equally between them, and would add up to the first part if second order were exact.", "Orbital moments are means over a site's atoms, projected on orthogonalised (Löwdin) atomic orbitals, in second variation, and positive where parallel to the atom's spin.", "The dipolar part is summed over the spin density of the run without spin–orbit coupling. It leaves out each atom's field on itself, taking an atom to be all the points that lie nearest to it.", "In its projected form, r²SCAN sees the spin density only along the direction that is being tested, so a tilt of the spins away from that direction has no exchange field.", "The finest k-mesh has 3,456 points. The directions' energies are summed on it by tetrahedra, which have no smearing but converge more slowly with the k-mesh. The density, the spin and orbital moments and the elements' shares have a Gaussian smearing of 0.1 eV. The PAW data and the cutoff, of 561 eV, are the defaults of the DFT code."]}, "run_times": {"this_property": ["r²SCAN single point (12 atoms, 432 k-points, spin-polarised): 34 s on 4 vCPUs (Intel Xeon).", "NumPy and SciPy, dipolar sum over the spin density: 7 s on 4 vCPUs (Intel Xeon).", "r²SCAN single point with force-theorem magnetic anisotropy, continued from the converged state (12 atoms, 432 k-points, 3,456-point k-mesh for the non-self-consistent bands, spin-polarised): 4.8 min on 4 vCPUs (Intel Xeon).", "Together these used 22 vCPU-minutes."]}}